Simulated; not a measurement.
{"formula": "SrNbP", "space_group": "P4/nmm", "property": "electric field gradients and quadrupole couplings", "method": {"name": "r²SCAN+rVV10", "program": "dft", "known_error": "In our tests on 74 crystals, 83 quadrupole couplings of various elements lay typically 10% from the measured ones, and within 25% four times in five, though small ones can be far off."}, "notes": ["The gradients are for atoms at rest. Vzz is the tensor's principal value of largest size. A coupling is the size of eQVzz/h, for the isotope's tabulated quadrupole moment Q (Stone, IAEA, INDC(NDS)-0833, 2021)."], "caution": "Some of these results are doubtful; see the notes after them.", "structure": {"origin_choice": 2, "cell": {"a": 3.921, "c": 10.147}, "sites": [["Sr", "2c", 0.25, 0.25, 0.3077], ["Nb", "2a", 0.75, 0.25, 0], ["P", "2c", 0.25, 0.25, 0.8297]], "relaxed_in": "r²SCAN+rVV10", "starting_structure": "a calculated one from the Open Quantum Materials Database"}, "values": {"sites": {"Sr": {"Vzz_1e21_V_per_m2": -4.19, "asymmetry": 0.0, "isotope": "87Sr", "quadrupole_coupling_size_MHz": 30.9, "highest_NQR_line_MHz": 5.15}, "Nb": {"Vzz_1e21_V_per_m2": 3.15, "asymmetry": 0.0, "Vzz_axis": "along c", "isotope": "93Nb", "quadrupole_coupling_size_MHz": 24.3, "highest_NQR_line_MHz": 4.06}, "P": {"Vzz_1e21_V_per_m2": -1.14, "asymmetry": 0.0}}}, "ground_state": {"method": "r²SCAN+rVV10", "program": "dft", "energy_above_hull_meV_per_atom": 101, "magnetic_order": "none"}, "notes_on_the_results": {"notes": ["By Löwdin's projections, Nb's d orbitals hold 4.36 electrons, and dxy + dx²−y² − (dxz + dyz)/2 − dz² is +0.19, with z along the axis of Vzz. These counts move charge from anions to cations, so they compare only between sites with like neighbours, and to about 0.03 electron. A positive imbalance makes Vzz more positive, but uneven p orbitals, which aren't counted, often outweigh it.", "At Sr and P, a coarser mesh of k-points may change the gradient by up to a quarter, or by 0.04 × 10²¹ V/m² where it is small."]}, "run_times": {"this_property": ["r²SCAN+rVV10 single point with electric field gradients (6 atoms, 2,560 k-points): 7 s on 16 vCPUs (AMD EPYC).", "r²SCAN+rVV10 single point with electric field gradients (6 atoms, 1,152 k-points): 16 s on 4 vCPUs (Intel Xeon).", "r²SCAN+rVV10 single point (6 atoms, 588 k-points): 17 s on 4 vCPUs (Intel Xeon).", "Together these used 4.1 vCPU-minutes."]}}